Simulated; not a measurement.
{"formula": "NiRh2O4", "space_group": "I4_1/amd", "property": "orbital make-up of the electronic states", "method": {"name": "r²SCAN+U (U = 2.4 eV on Ni), with Löwdin's projections of the states", "program": "our DFT code", "known_error": "In our tests on eleven compounds of Cr to Ni, VASP's U, which acts on other orbitals than our DFT code's, gave the d states 1 to 9 points more of the valence edge, in one made the lowest empty state another band's, and moved the d states' centre up by up to 0.4 eV and the anion's p down by up to 0.6 in the five where those were compared, while another choice of orbitals often changes a share by 10 to 60% of itself."}, "notes": ["Our DFT code projects the states on free atoms' orbitals, made orthogonal by Löwdin's method, and our own script averages over energy, so counts and shares are approximate.", "A shell's centre is the mean energy of the middle 80% of its filled states, over all its element's atoms, and its marks are the means around their 10% and 90% points. Its count includes its share of the bonds, so a formally empty shell has one too.", "What a shell has below the lowest energy that is counted, as in the 2s bands of N, O and F, is left out, so its count can be short.", "Energies are from the valence-band top, and states are counted down to −12 eV. A shell may have gaps between its marks, so its centre is a mean and needn't be a level. Weight in a distant band can pull a mark far out, and the centre too.", "The U lowers the filled states of the shell that it acts on and raises the empty ones, so these figures depend on its size.", "The shares of the highest filled and the lowest empty state are means over any states that are degenerate with them. Those within 0.3 eV can differ, since a flatter band nearby can outweigh that state.", "The rest of the states lies in shells that aren't named, such as most elements' outer s, or in no orbital, as between the atoms. Most metals' empty p shells aren't projected on, so their neighbours' counts and shares take in part of that weight.", "The remaining notes are on the crystal's structure and ground state.", "In our tests on oxides of divalent Mn or Ni, the gap in r²SCAN with a U was mostly too narrow, by up to 1.8 eV.", "r²SCAN+U can choose the wrong magnetic order, or give one to a crystal that really has none."], "caution": "The crystal's structure or ground state is in some doubt; see the notes after the results.", "values": {"filled_shells": {"Ni 3d": {"electrons_per_atom": 8.2, "centre_eV": -4.36, "lower_mark_eV": -6.8, "upper_mark_eV": -2.5}, "Rh 4d": {"electrons_per_atom": 7.3, "centre_eV": -2.4, "lower_mark_eV": -6.6, "upper_mark_eV": -0.3}, "O 2p": {"electrons_per_atom": 5.0, "centre_eV": -4.97, "lower_mark_eV": -7.0, "upper_mark_eV": -1.6}}, "shares_within_0.3_eV_of_the_valence_band_top_percent": {"Rh 4d": 71, "O 2p": 24, "Ni 3d": 2, "the rest": 2}, "shares_within_0.3_eV_of_the_conduction_band_bottom_percent": {"Ni 3d": 53, "Rh 4d": 26, "O 2p": 10, "the rest": 11}, "shares_of_the_highest_filled_state_percent": {"Rh 4d": 61, "O 2p": 35, "Ni 3d": 3, "the rest": 1}, "shares_of_the_lowest_empty_state_percent": {"Rh 4d": 36, "Ni 3d": 36, "O 2p": 10, "the rest": 18}}, "structure": {"origin_choice": 2, "cell": {"a": 6.007, "c": 8.57}, "sites": [["Ni", "4a", 0, 0.75, 0.125], ["Rh", "8d", 0, 0, 0.5], ["O", "16h", 0, 0.0185, 0.2613]], "relaxed_in": "r²SCAN+U (U = 2.4 eV on Ni)", "starting_structure": "a calculated one from the Materials Project"}, "ground_state": {"method": "r²SCAN+U", "program": "our DFT code", "energy_above_hull_meV_per_atom": 50, "magnetic_order": "antiferromagnetic"}, "notes_on_the_results": {"notes": ["The remaining notes are on the crystal's structure and ground state.", "The crystal's structure is within 0.1 Å of space group Fd-3m.", "In its magnetic order, a distortion strains the crystal by up to 2.3% and shifts atoms by up to 0.04 Å, which is averaged out in the structure that is given."]}, "run_times": {"this_property": ["Our DFT code, r²SCAN+U single point with density of states (28 atoms, 75 k-points, 726-point k-mesh for the density of states, spin-polarised): 2.4 min on 16 vCPUs (AMD EPYC)."]}}